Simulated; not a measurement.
{"material": "In on ZnS(110)", "family": "semiconductors under one contact", "design": {"semiconductor": "ZnS", "face": "(110)", "contact": "In"}, "name": "In on ZnS(110)", "semiconductor": "ZnS", "semiconductor_face": "(110)", "contact": "In", "contact_structure": "body-centred tetragonal", "contact_space_group": "I4/mmm", "spin": "none, so any magnetic order is left out", "terminating_element": null, "segregated_element": null, "method": "Periodic cells of alternating semiconductor and contact, each with two interfaces and its own orientation of the contact, which takes the strain. The learned potential PET-MAD chose each cell's endings and arrangement. Our DFT code then relaxed all but the semiconductor's middle in r²SCAN (PAW, 480 eV). A barrier joins r²SCAN's Fermi level to the bulk's HSE06 band edges through the electrostatic potential in that middle, with spin–orbit coupling in the valence edge. It and the interface energy are means of the cell's two interfaces. The interface energy is against the bulk semiconductor and the strained contact, whose strain energy is the learned potential's, at the chemical potentials given, which are in the middle of any range that is left free, and against the pure element for any added atoms. That with no reservoir has each cell at the potentials that favour it least, of those that the two crystals allow. A relaxation has settled once its forces are under 0.12 eV/Å and the next step promises under 0.03 eV, or once they are under 0.35 eV/Å and two steps have gained under 0.03 eV.", "check_against_measurements": {"summary": "The calculated electron barriers were compared with 84 published values, for cleanly laid metals and a few silicides on 16 semiconductors, and their difference between two semiconductors under one contact was 0.42 eV off (root mean square), or 0.38 eV without two partly finished cases. Diamond, SiC, GaN and ZnO were then set aside, as their barriers had been 0.6 to 1.2 eV off in separate checks of changing the contact, and on the other eleven it was 0.30 eV off, against 0.58 eV for predicting none, with barriers that were 0.16 eV too low on average, and nearly 0.4 eV on ZnS, ZnTe and CdTe. The difference between two contacts on one III–V crystal was worse than predicting none, and so was that between two nitrides or other such compounds on Si or Ge. On Ge, counting a later comparison, six of the seven contacts that were calculated under 0.35 eV measure 0.49 to 0.60. The ordered alloys, InAs, GaSb, AlSb, AlP, BP, BAs, BeTe, CdSe, the polar faces of CdS, compound contacts on any of these but Si and Ge, hole barriers, interface energies and the effect of changing the face are unchecked.", "properties": {"electron barrier": {"bar": "missed, with an error in a change of 0.42 eV, against a bar of 0.40 and 1.50 for predicting no change, once two partly finished cases are counted", "least_change_taken_as_resolved": "0.45 eV"}}, "failed": {"a barrier's change between two contacts on one III–V crystal": "an error in a change of 0.22 eV, against a bar of 0.40 and 0.17 for predicting no change", "a barrier's change between two nitrides or other such compounds on Si or Ge": "an error in a change of 0.36 eV, against a bar of 0.40 and 0.26 for predicting no change"}}, "notes": ["every interface is clean and at 0 K; the search lets the outer 3 to 4 Å of each crystal mix, which for a reactive metal can take up most or all of the contact, as that may be only 11 Å thick", "the search is short and can miss the lowest arrangement, and the barriers have no image lowering or band bending", "the k-mesh is shifted to leave out the zone's centre, so states at a band's very edge aren't sampled; a negative barrier means that the Fermi level lies in the band, and its size is rough", "VASP supplied the band edges' small steps from the k-mesh to the true extrema, and the spin–orbit shift"], "caution": "Some of these results are doubtful; see the notes after them.", "electron_barrier_eV": 1.28, "hole_barrier_eV": 2.08, "hse06_band_gap_eV": 3.36, "interface_energy_J_per_m2": -0.05, "interface_energy_with_no_reservoir_J_per_m2": 0.78, "values_are": "means over the cells", "cells_without_a_result": 0, "barrier_standard_error_eV": 0.07, "barrier_standard_error_is": "from the 0.14 eV by which such a contact's cells usually scatter", "chemical_potentials_against_the_elements_eV": {"Zn": -0.98, "S": -0.98, "In": 0.0}, "cells": [{"contact_face": "(001)", "contact_strains_percent": [1.8, -4.1], "area_angstrom2": 61.6, "formula": "In35S39Zn33", "electron_barrier_eV": 1.4, "hole_barrier_eV": 1.96, "interface_energy_J_per_m2": -0.08, "rough_electron_barriers_at_the_semiconductors_upper_and_lower_faces_from_the_field_in_its_middle_eV": [1.48, 1.31], "k_mesh": [4, 4, 1], "largest_force_eV_per_angstrom": 0.045, "relaxation_settled": true, "thickest_mixed_layer_angstrom": 0.0, "contact_atoms": 35, "contact_atoms_over_3.6_angstrom_from_the_semiconductors": 24, "structure_from_the_learned_potential": {"lattice_angstrom": [[3.81, 5.388, 0.0], [-7.62, 5.388, 0.0], [0.117, -3.653, 39.056]], "species": ["In", "In", "In", "In", "In", "In", "In", "In", "In", "In", "In", "In", "S", "S", "S", "S", "S", "S", "Zn", "Zn", "Zn", "Zn", "Zn", "Zn", "S", "S", "S", "S", "S", "S", "Zn", "Zn", "Zn", "S", "S", "S", "Zn", "Zn", "Zn", "S", "S", "S", "Zn", "Zn", "Zn", "S", "S", "S", "Zn", "Zn", "Zn", "S", "S", "S", "Zn", "Zn", "Zn", "S", "S", "S", "Zn", "Zn", "Zn", "S", "S", "S", "Zn", "Zn", "Zn", "S", "S", "S", "Zn", "Zn", "Zn", "Zn", "Zn", "S", "S", "Zn", "S", "S", "S", "S", "In", "In", "In", "In", "In", "In", "In", "In", "In", "In", "In", "In", "In", "In", "In", "In", "In", "In", "In", "In", "In", "In", "In"], "cartesian_positions_angstrom": [[-5.098, 6.668, -16.082], [2.89, 7.067, -16.168], [-1.862, 4.679, -15.745], [-0.287, 7.862, -15.947], [-2.936, 9.25, -15.491], [1.36, 4.056, -15.514], [0.127, 5.969, -13.528], [0.072, 0.605, -13.504], [-3.496, 6.088, -13.617], [-1.89, 2.412, -11.914], [-1.879, 7.861, -11.896], [-5.694, 7.789, -11.966], [-3.786, 4.211, -11.611], [-3.822, 9.568, -11.493], [-0.003, 4.174, -11.518], [1.9, 6.736, -9.508], [-1.9, 6.737, -9.522], [-5.709, 6.733, -9.531], [-3.808, 5.374, -9.556], [-0.0, 5.373, -9.512], [-3.809, 10.778, -9.492], [-1.906, 2.71, -7.609], [-1.9, 8.093, -7.614], [-5.71, 8.084, -7.622], [-3.807, 4.049, -7.648], [-3.808, 9.426, -7.616], [0.004, 4.038, -7.623], [-1.903, 6.734, -5.727], [-5.712, 6.734, -5.727], [-1.905, 1.349, -5.725], [-3.808, 5.385, -5.714], [-7.618, 5.39, -5.702], [0.003, 5.387, -5.706], [-3.81, 4.041, -3.81], [-3.81, 9.429, -3.81], [0.0, 4.041, -3.81], [-1.905, 8.082, -3.81], [-5.715, 8.082, -3.81], [-1.905, 2.694, -3.81], [-1.905, 6.735, -1.905], [-5.715, 6.735, -1.905], [-1.905, 1.347, -1.905], [-3.81, 5.388, -1.905], [-3.81, 10.776, -1.905], [0.0, 5.388, -1.905], [-3.81, 4.041, 0.0], [-3.81, 9.429, 0.0], [0.0, 4.041, 0.0], [-1.905, 8.082, 0.0], [-5.715, 8.082, 0.0], [-1.905, 2.694, 0.0], [-1.905, 6.735, 1.905], [-5.715, 6.735, 1.905], [-1.905, 1.347, 1.905], [-3.81, 5.388, 1.905], [-7.62, 5.388, 1.905], [0.0, 5.388, 1.905], [-3.81, 4.041, 3.81], [-3.81, 9.429, 3.81], [0.0, 4.041, 3.81], [-1.905, 8.082, 3.81], [-5.715, 8.082, 3.81], [-1.905, 2.694, 3.81], [-1.904, 6.736, 5.723], [-5.718, 6.731, 5.722], [-1.908, 1.342, 5.716], [-3.81, 5.385, 5.718], [-7.622, 5.383, 5.715], [-0.003, 5.383, 5.713], [-3.819, 9.418, 7.624], [-0.005, 4.034, 7.629], [-3.809, 4.044, 7.638], [-1.91, 2.699, 7.605], [-1.907, 8.094, 7.615], [-5.72, 8.075, 7.622], [-3.806, 10.699, 9.563], [-0.025, 5.372, 9.526], [1.911, 6.698, 9.484], [-1.913, 6.744, 9.516], [-3.801, 5.35, 9.572], [-5.724, 6.703, 9.517], [-3.81, 9.56, 11.589], [-0.029, 4.221, 11.541], [-3.771, 4.252, 11.611], [-1.933, 2.519, 11.77], [-1.858, 7.968, 11.838], [-5.716, 7.901, 11.828], [-1.633, 0.885, 14.065], [-1.006, 5.964, 13.692], [-6.252, 6.65, 14.291], [-2.291, 9.086, 15.153], [0.239, 7.659, 16.039], [-3.56, 5.754, 15.444], [-0.778, 3.534, 15.423], [-5.272, 9.183, 15.616], [-5.532, 7.739, 18.336], [-2.359, 6.968, 17.988], [0.239, 5.178, 17.859], [-7.424, 5.275, 17.741], [-4.309, 4.365, 18.24], [-1.417, 2.468, 18.328], [-7.213, 7.394, 21.007], [-4.366, 6.064, 20.855], [-2.623, 3.225, 20.982], [-5.7, 10.488, 20.365], [-2.854, 9.028, 20.306], [-1.081, 6.163, 20.716]]}, "structure_relaxed_in_r2scan": {"lattice_angstrom": [[3.81, 5.388, 0.0], [-7.62, 5.388, 0.0], [0.319, -3.515, 38.931]], "species": ["In", "In", "In", "In", "In", "In", "In", "In", "In", "In", "In", "In", "S", "S", "S", "S", "S", "S", "Zn", "Zn", "Zn", "Zn", "Zn", "Zn", "S", "S", "S", "S", "S", "S", "Zn", "Zn", "Zn", "S", "S", "S", "Zn", "Zn", "Zn", "S", "S", "S", "Zn", "Zn", "Zn", "S", "S", "S", "Zn", "Zn", "Zn", "S", "S", "S", "Zn", "Zn", "Zn", "S", "S", "S", "Zn", "Zn", "Zn", "S", "S", "S", "Zn", "Zn", "Zn", "S", "S", "S", "Zn", "Zn", "Zn", "Zn", "Zn", "S", "S", "Zn", "S", "S", "S", "S", "In", "In", "In", "In", "In", "In", "In", "In", "In", "In", "In", "In", "In", "In", "In", "In", "In", "In", "In", "In", "In", "In", "In"], "cartesian_positions_angstrom": [[-5.369, 6.63, -16.101], [2.847, 6.993, -16.198], [-1.685, 4.658, -15.651], [-0.113, 7.926, -16.003], [-2.895, 9.131, -15.516], [1.491, 4.072, -15.336], [0.076, 6.012, -13.475], [-0.02, 0.548, -13.462], [-3.551, 6.1, -13.675], [-1.897, 2.448, -11.898], [-1.871, 7.872, -11.915], [-5.692, 7.784, -11.996], [-3.785, 4.23, -11.605], [-3.808, 9.541, -11.458], [0.016, 4.158, -11.502], [1.91, 6.741, -9.507], [-1.883, 6.744, -9.53], [-5.702, 6.742, -9.54], [-3.799, 5.388, -9.558], [0.011, 5.371, -9.507], [-3.798, 10.783, -9.483], [-1.9, 2.71, -7.619], [-1.889, 8.092, -7.63], [-5.7, 8.081, -7.638], [-3.8, 4.055, -7.645], [-3.798, 9.426, -7.606], [0.013, 4.035, -7.614], [-1.897, 6.74, -5.723], [-5.708, 6.739, -5.722], [-1.9, 1.353, -5.718], [-3.804, 5.39, -5.721], [-7.614, 5.394, -5.708], [0.008, 5.391, -5.712], [-3.81, 4.041, -3.81], [-3.81, 9.429, -3.81], [0.0, 4.041, -3.81], [-1.905, 8.082, -3.81], [-5.715, 8.082, -3.81], [-1.905, 2.694, -3.81], [-1.905, 6.735, -1.905], [-5.715, 6.735, -1.905], [-1.905, 1.347, -1.905], [-3.81, 5.388, -1.905], [-3.81, 10.776, -1.905], [0.0, 5.388, -1.905], [-3.81, 4.041, 0.0], [-3.81, 9.429, 0.0], [0.0, 4.041, 0.0], [-1.905, 8.082, 0.0], [-5.715, 8.082, 0.0], [-1.905, 2.694, 0.0], [-1.905, 6.735, 1.905], [-5.715, 6.735, 1.905], [-1.905, 1.347, 1.905], [-3.81, 5.388, 1.905], [-7.62, 5.388, 1.905], [0.0, 5.388, 1.905], [-3.81, 4.041, 3.81], [-3.81, 9.429, 3.81], [0.0, 4.041, 3.81], [-1.905, 8.082, 3.81], [-5.715, 8.082, 3.81], [-1.905, 2.694, 3.81], [-1.905, 6.732, 5.712], [-5.718, 6.731, 5.72], [-1.907, 1.343, 5.709], [-3.812, 5.385, 5.723], [-7.623, 5.384, 5.722], [-0.001, 5.384, 5.717], [-3.821, 9.414, 7.619], [-0.001, 4.028, 7.616], [-3.811, 4.039, 7.631], [-1.908, 2.695, 7.611], [-1.909, 8.089, 7.612], [-5.721, 8.063, 7.642], [-3.804, 10.687, 9.567], [-0.024, 5.375, 9.509], [1.914, 6.698, 9.484], [-1.92, 6.738, 9.501], [-3.814, 5.345, 9.568], [-5.732, 6.706, 9.54], [-3.82, 9.537, 11.58], [-0.029, 4.234, 11.526], [-3.795, 4.244, 11.602], [-1.935, 2.544, 11.751], [-1.875, 7.95, 11.818], [-5.738, 7.891, 11.878], [-1.619, 0.857, 14.017], [-1.017, 5.921, 13.691], [-6.244, 6.687, 14.428], [-2.287, 9.012, 15.268], [0.268, 7.568, 16.045], [-3.611, 5.658, 15.452], [-0.814, 3.495, 15.431], [-5.252, 9.236, 15.621], [-5.503, 7.869, 18.365], [-2.381, 6.914, 17.885], [0.157, 5.072, 17.831], [-7.374, 5.511, 17.579], [-4.356, 4.229, 18.277], [-1.504, 2.498, 18.46], [-7.082, 7.417, 20.964], [-4.289, 5.959, 20.737], [-2.469, 3.266, 21.174], [-5.688, 10.605, 20.258], [-2.958, 9.001, 20.076], [-1.018, 6.339, 20.637]]}}, {"contact_face": "(100)", "contact_strains_percent": [1.8, -6.7], "area_angstrom2": 61.6, "formula": "In33S40Zn33", "electron_barrier_eV": 1.32, "hole_barrier_eV": 2.04, "interface_energy_J_per_m2": -0.04, "k_mesh": [4, 4, 1], "largest_force_eV_per_angstrom": 0.055, "relaxation_settled": true, "thickest_mixed_layer_angstrom": 3.1, "contact_atoms": 33, "contact_atoms_over_3.6_angstrom_from_the_semiconductors": 21, "structure_from_the_learned_potential": {"lattice_angstrom": [[3.81, 5.388, 0.0], [-7.62, 5.388, 0.0], [2.023, 1.463, 38.821]], "species": ["S", "In", "In", "In", "In", "In", "In", "In", "In", "S", "S", "S", "S", "S", "S", "Zn", "Zn", "Zn", "Zn", "Zn", "Zn", "S", "S", "S", "S", "S", "S", "Zn", "Zn", "Zn", "S", "S", "S", "Zn", "Zn", "Zn", "S", "S", "S", "Zn", "Zn", "Zn", "S", "S", "S", "Zn", "Zn", "Zn", "S", "S", "S", "Zn", "Zn", "Zn", "S", "S", "S", "Zn", "Zn", "Zn", "S", "S", "S", "Zn", "Zn", "Zn", "S", "S", "S", "Zn", "Zn", "Zn", "Zn", "Zn", "Zn", "S", "S", "S", "S", "S", "S", "In", "In", "In", "In", "In", "In", "In", "In", "In", "In", "In", "In", "In", "In", "In", "In", "In", "In", "In", "In", "In", "In", "In", "In", "In"], "cartesian_positions_angstrom": [[-5.295, 4.013, -14.957], [-5.785, 9.57, -15.788], [-0.339, 2.152, -15.693], [-1.659, 6.762, -14.316], [1.247, 6.317, -14.062], [-4.454, 5.972, -13.535], [-5.662, 7.909, -11.831], [-1.885, 2.511, -11.847], [-1.945, 7.969, -11.763], [-3.826, 9.648, -11.584], [0.03, 4.149, -11.644], [-3.788, 4.256, -11.518], [-5.729, 6.737, -9.501], [-1.871, 6.716, -9.496], [1.892, 6.72, -9.528], [-3.817, 10.734, -9.553], [0.015, 5.302, -9.602], [-3.811, 5.413, -9.494], [-5.715, 8.097, -7.607], [-1.906, 2.692, -7.623], [-1.897, 8.093, -7.604], [-0.004, 4.038, -7.647], [-3.805, 9.428, -7.63], [-3.804, 4.045, -7.624], [-1.902, 6.734, -5.721], [-5.714, 6.736, -5.721], [-1.906, 1.344, -5.728], [-3.808, 5.39, -5.704], [-7.618, 5.385, -5.711], [0.001, 5.381, -5.718], [-3.81, 4.041, -3.81], [-3.81, 9.429, -3.81], [0.0, 4.041, -3.81], [-1.905, 8.082, -3.81], [-5.715, 8.082, -3.81], [-1.905, 2.694, -3.81], [-1.905, 6.735, -1.905], [-5.715, 6.735, -1.905], [-1.905, 1.347, -1.905], [-3.81, 5.388, -1.905], [-3.81, 10.776, -1.905], [0.0, 5.388, -1.905], [-3.81, 4.041, 0.0], [-3.81, 9.429, 0.0], [0.0, 4.041, 0.0], [-1.905, 8.082, 0.0], [-5.715, 8.082, 0.0], [-1.905, 2.694, 0.0], [-1.905, 6.735, 1.905], [-5.715, 6.735, 1.905], [-1.905, 1.347, 1.905], [-3.81, 5.388, 1.905], [-7.62, 5.388, 1.905], [0.0, 5.388, 1.905], [-3.81, 4.041, 3.81], [-3.81, 9.429, 3.81], [0.0, 4.041, 3.81], [-1.905, 8.082, 3.81], [-5.715, 8.082, 3.81], [-1.905, 2.694, 3.81], [-1.904, 6.73, 5.724], [-5.718, 6.732, 5.727], [-1.906, 1.347, 5.719], [-3.811, 5.386, 5.715], [-7.623, 5.387, 5.704], [0.002, 5.383, 5.714], [-3.813, 9.41, 7.607], [0.002, 4.039, 7.635], [-3.815, 4.045, 7.64], [-1.908, 2.711, 7.603], [-1.902, 8.078, 7.622], [-5.722, 8.077, 7.626], [-3.828, 10.758, 9.48], [-0.007, 5.353, 9.555], [-3.792, 5.356, 9.559], [-1.906, 6.734, 9.532], [-5.718, 6.704, 9.533], [1.9, 6.729, 9.486], [-3.839, 9.531, 11.464], [-0.012, 4.294, 11.602], [-3.769, 4.146, 11.583], [-5.843, 7.905, 11.852], [-1.9, 7.859, 11.929], [-1.816, 2.503, 11.828], [-0.605, 0.443, 13.468], [-2.836, 5.793, 13.738], [-5.42, 6.778, 14.495], [0.522, 7.243, 14.906], [-1.032, 4.407, 15.502], [-2.207, 9.115, 15.137], [-0.131, 1.648, 16.439], [-3.749, 3.945, 17.311], [2.062, 4.206, 15.669], [-2.109, 6.766, 17.281], [-3.581, 9.48, 18.029], [1.019, 6.202, 18.159], [-5.191, 6.498, 18.218], [-0.935, 3.764, 18.721], [-1.841, 6.734, 20.25], [1.808, 3.55, 20.058], [-3.667, 3.945, 20.306], [-0.296, 1.008, 20.105], [-1.266, 4.378, 22.286], [-4.699, 6.453, 21.776], [0.935, 6.694, 21.914], [-2.069, 8.735, 22.462]]}, "structure_relaxed_in_r2scan": {"lattice_angstrom": [[3.81, 5.388, 0.0], [-7.62, 5.388, 0.0], [2.171, 1.567, 38.879]], "species": ["S", "In", "In", "In", "In", "In", "In", "In", "In", "S", "S", "S", "S", "S", "S", "Zn", "Zn", "Zn", "Zn", "Zn", "Zn", "S", "S", "S", "S", "S", "S", "Zn", "Zn", "Zn", "S", "S", "S", "Zn", "Zn", "Zn", "S", "S", "S", "Zn", "Zn", "Zn", "S", "S", "S", "Zn", "Zn", "Zn", "S", "S", "S", "Zn", "Zn", "Zn", "S", "S", "S", "Zn", "Zn", "Zn", "S", "S", "S", "Zn", "Zn", "Zn", "S", "S", "S", "Zn", "Zn", "Zn", "Zn", "Zn", "Zn", "S", "S", "S", "S", "S", "S", "In", "In", "In", "In", "In", "In", "In", "In", "In", "In", "In", "In", "In", "In", "In", "In", "In", "In", "In", "In", "In", "In", "In", "In", "In"], "cartesian_positions_angstrom": [[-5.522, 3.989, -14.838], [-5.678, 9.681, -15.828], [-0.304, 2.332, -15.975], [-1.703, 6.552, -14.168], [1.278, 6.534, -14.239], [-4.523, 5.977, -13.563], [-5.672, 7.909, -11.799], [-1.891, 2.534, -11.864], [-1.917, 7.985, -11.74], [-3.816, 9.63, -11.578], [0.028, 4.155, -11.632], [-3.796, 4.263, -11.501], [-5.731, 6.729, -9.473], [-1.871, 6.716, -9.482], [1.895, 6.722, -9.548], [-3.816, 10.723, -9.555], [0.02, 5.302, -9.599], [-3.812, 5.41, -9.48], [-5.717, 8.093, -7.599], [-1.902, 2.686, -7.642], [-1.896, 8.092, -7.603], [-0.002, 4.038, -7.637], [-3.807, 9.426, -7.618], [-3.801, 4.04, -7.609], [-1.901, 6.734, -5.709], [-5.713, 6.732, -5.707], [-1.905, 1.347, -5.726], [-3.806, 5.391, -5.708], [-7.619, 5.388, -5.716], [0.001, 5.384, -5.725], [-3.81, 4.041, -3.81], [-3.81, 9.429, -3.81], [0.0, 4.041, -3.81], [-1.905, 8.082, -3.81], [-5.715, 8.082, -3.81], [-1.905, 2.694, -3.81], [-1.905, 6.735, -1.905], [-5.715, 6.735, -1.905], [-1.905, 1.347, -1.905], [-3.81, 5.388, -1.905], [-3.81, 10.776, -1.905], [0.0, 5.388, -1.905], [-3.81, 4.041, 0.0], [-3.81, 9.429, 0.0], [0.0, 4.041, 0.0], [-1.905, 8.082, 0.0], [-5.715, 8.082, 0.0], [-1.905, 2.694, 0.0], [-1.905, 6.735, 1.905], [-5.715, 6.735, 1.905], [-1.905, 1.347, 1.905], [-3.81, 5.388, 1.905], [-7.62, 5.388, 1.905], [0.0, 5.388, 1.905], [-3.81, 4.041, 3.81], [-3.81, 9.429, 3.81], [0.0, 4.041, 3.81], [-1.905, 8.082, 3.81], [-5.715, 8.082, 3.81], [-1.905, 2.694, 3.81], [-1.896, 6.738, 5.714], [-5.708, 6.741, 5.719], [-1.899, 1.353, 5.706], [-3.804, 5.396, 5.713], [-7.614, 5.398, 5.703], [0.009, 5.393, 5.71], [-3.797, 9.428, 7.596], [0.019, 4.047, 7.611], [-3.8, 4.055, 7.624], [-1.892, 2.724, 7.591], [-1.89, 8.092, 7.614], [-5.701, 8.086, 7.63], [-3.795, 10.789, 9.468], [0.011, 5.369, 9.528], [-3.773, 5.378, 9.541], [-1.886, 6.756, 9.509], [-5.687, 6.736, 9.533], [1.919, 6.746, 9.46], [-3.792, 9.581, 11.46], [0.013, 4.333, 11.574], [-3.744, 4.136, 11.557], [-5.797, 7.952, 11.871], [-1.881, 7.863, 11.911], [-1.753, 2.515, 11.79], [-0.57, 0.488, 13.454], [-2.854, 5.768, 13.634], [-5.389, 6.886, 14.569], [0.51, 7.382, 15.029], [-1.254, 4.587, 15.684], [-2.131, 9.217, 15.149], [-0.282, 1.764, 16.321], [-3.589, 4.146, 17.544], [1.734, 4.317, 15.422], [-1.875, 7.051, 17.435], [-3.999, 9.234, 17.704], [0.995, 5.996, 18.1], [-5.6, 6.254, 18.089], [-1.049, 3.377, 19.079], [-1.63, 6.567, 20.309], [1.778, 3.207, 19.976], [-3.695, 3.881, 20.542], [-0.334, 0.452, 20.119], [-1.315, 4.638, 22.526], [-4.463, 6.492, 21.814], [1.051, 6.842, 22.076], [-2.276, 8.698, 22.399]]}}, {"contact_face": "(112)", "contact_strains_percent": [1.8, -2.8], "area_angstrom2": 61.6, "formula": "In33S41Zn34", "electron_barrier_eV": 1.14, "hole_barrier_eV": 2.22, "interface_energy_J_per_m2": -0.01, "rough_electron_barriers_at_the_semiconductors_upper_and_lower_faces_from_the_field_in_its_middle_eV": [1.05, 1.23], "k_mesh": [4, 4, 1], "largest_force_eV_per_angstrom": 0.071, "relaxation_settled": true, "thickest_mixed_layer_angstrom": 2.0, "contact_atoms": 33, "contact_atoms_over_3.6_angstrom_from_the_semiconductors": 21, "structure_from_the_learned_potential": {"lattice_angstrom": [[3.81, 5.388, 0.0], [-7.62, 5.388, 0.0], [-0.08, -2.335, 39.293]], "species": ["In", "In", "In", "In", "In", "S", "In", "In", "In", "S", "S", "S", "Zn", "S", "Zn", "S", "S", "Zn", "Zn", "Zn", "Zn", "Zn", "S", "S", "S", "S", "S", "S", "Zn", "Zn", "Zn", "S", "S", "S", "Zn", "Zn", "Zn", "S", "S", "S", "Zn", "Zn", "Zn", "S", "S", "S", "Zn", "Zn", "Zn", "S", "S", "S", "Zn", "Zn", "Zn", "S", "S", "S", "Zn", "Zn", "Zn", "S", "S", "S", "Zn", "Zn", "Zn", "S", "S", "S", "Zn", "Zn", "Zn", "Zn", "Zn", "Zn", "S", "S", "S", "S", "S", "S", "In", "In", "In", "In", "S", "In", "In", "In", "In", "In", "In", "In", "In", "In", "In", "In", "In", "In", "In", "In", "In", "In", "In", "In", "In", "In"], "cartesian_positions_angstrom": [[-2.792, 4.057, -15.717], [-1.287, 7.476, -15.151], [-7.656, 5.357, -14.099], [-4.932, 8.368, -15.58], [0.893, 6.021, -13.766], [-5.612, 6.872, -13.42], [-3.298, 5.684, -13.44], [-1.85, 2.449, -11.819], [-2.021, 7.831, -11.866], [0.027, 4.181, -11.597], [-3.857, 9.582, -11.535], [-3.846, 4.071, -11.422], [1.893, 2.793, -11.469], [-5.71, 6.789, -9.575], [-0.014, 5.338, -9.562], [-1.907, 6.709, -9.504], [1.904, 6.706, -9.495], [-3.77, 10.786, -9.534], [-3.839, 5.397, -9.482], [-5.708, 8.093, -7.63], [-1.907, 2.706, -7.605], [-1.906, 8.085, -7.604], [-0.002, 4.038, -7.64], [-3.818, 4.041, -7.612], [-3.796, 9.438, -7.642], [-1.904, 6.73, -5.72], [-5.714, 6.744, -5.734], [-1.906, 1.344, -5.724], [-3.814, 5.393, -5.697], [-7.615, 5.388, -5.71], [0.002, 5.382, -5.712], [-3.81, 4.041, -3.81], [-3.81, 9.429, -3.81], [0.0, 4.041, -3.81], [-1.905, 8.082, -3.81], [-5.715, 8.082, -3.81], [-1.905, 2.694, -3.81], [-1.905, 6.735, -1.905], [-5.715, 6.735, -1.905], [-1.905, 1.347, -1.905], [-3.81, 5.388, -1.905], [-3.81, 10.776, -1.905], [0.0, 5.388, -1.905], [-3.81, 4.041, 0.0], [-3.81, 9.429, 0.0], [0.0, 4.041, 0.0], [-1.905, 8.082, 0.0], [-5.715, 8.082, 0.0], [-1.905, 2.694, 0.0], [-1.905, 6.735, 1.905], [-5.715, 6.735, 1.905], [-1.905, 1.347, 1.905], [-3.81, 5.388, 1.905], [-7.62, 5.388, 1.905], [0.0, 5.388, 1.905], [-3.81, 4.041, 3.81], [-3.81, 9.429, 3.81], [0.0, 4.041, 3.81], [-1.905, 8.082, 3.81], [-5.715, 8.082, 3.81], [-1.905, 2.694, 3.81], [-1.9, 6.734, 5.729], [-5.716, 6.73, 5.728], [-1.903, 1.339, 5.719], [-3.808, 5.388, 5.704], [-7.618, 5.379, 5.71], [0.003, 5.382, 5.704], [-3.794, 4.046, 7.635], [-0.002, 4.034, 7.625], [-3.813, 9.417, 7.635], [-1.896, 8.103, 7.599], [-1.901, 2.689, 7.604], [-5.718, 8.078, 7.618], [-3.799, 5.374, 9.534], [0.026, 5.332, 9.541], [-3.837, 10.725, 9.554], [1.901, 6.722, 9.504], [-5.725, 6.696, 9.512], [-1.879, 6.737, 9.527], [0.006, 4.125, 11.53], [-3.737, 4.282, 11.586], [-3.889, 9.628, 11.613], [-1.904, 8.189, 11.602], [-1.921, 2.473, 11.87], [-5.71, 7.81, 11.863], [0.812, 5.9, 13.659], [-1.664, 6.832, 13.634], [-5.931, 6.525, 14.367], [-0.479, 0.077, 15.913], [0.813, 3.716, 15.526], [-3.475, 5.062, 14.692], [-1.462, 8.033, 16.195], [-2.091, 10.452, 18.112], [1.636, 8.118, 16.047], [-4.35, 7.488, 16.96], [-1.063, 5.315, 17.392], [-3.248, 3.855, 18.896], [-0.654, 1.66, 18.664], [-2.047, 7.336, 19.522], [1.626, 4.302, 18.502], [-0.503, 3.794, 20.834], [-4.96, 7.502, 20.315], [0.725, 6.564, 20.554], [-2.807, 10.374, 21.067], [2.274, 4.476, 22.625], [-2.174, 7.697, 22.615], [0.068, 2.023, 23.165], [-3.369, 4.356, 21.891]]}, "structure_relaxed_in_r2scan": {"lattice_angstrom": [[3.81, 5.388, 0.0], [-7.62, 5.388, 0.0], [-0.079, -2.325, 39.364]], "species": ["In", "In", "In", "In", "In", "S", "In", "In", "In", "S", "S", "S", "Zn", "S", "Zn", "S", "S", "Zn", "Zn", "Zn", "Zn", "Zn", "S", "S", "S", "S", "S", "S", "Zn", "Zn", "Zn", "S", "S", "S", "Zn", "Zn", "Zn", "S", "S", "S", "Zn", "Zn", "Zn", "S", "S", "S", "Zn", "Zn", "Zn", "S", "S", "S", "Zn", "Zn", "Zn", "S", "S", "S", "Zn", "Zn", "Zn", "S", "S", "S", "Zn", "Zn", "Zn", "S", "S", "S", "Zn", "Zn", "Zn", "Zn", "Zn", "Zn", "S", "S", "S", "S", "S", "S", "In", "In", "In", "In", "S", "In", "In", "In", "In", "In", "In", "In", "In", "In", "In", "In", "In", "In", "In", "In", "In", "In", "In", "In", "In", "In"], "cartesian_positions_angstrom": [[-2.825, 4.146, -15.813], [-1.164, 7.324, -15.484], [-7.595, 5.2, -14.091], [-5.08, 8.266, -15.539], [0.982, 6.067, -13.816], [-5.67, 6.814, -13.356], [-3.286, 5.71, -13.448], [-1.843, 2.504, -11.837], [-2.007, 7.794, -11.839], [0.042, 4.218, -11.607], [-3.851, 9.539, -11.483], [-3.868, 4.086, -11.429], [1.877, 2.798, -11.447], [-5.72, 6.788, -9.549], [0.007, 5.346, -9.564], [-1.905, 6.699, -9.472], [1.908, 6.731, -9.496], [-3.786, 10.792, -9.529], [-3.845, 5.398, -9.488], [-5.708, 8.093, -7.626], [-1.904, 2.709, -7.616], [-1.909, 8.088, -7.606], [0.004, 4.043, -7.628], [-3.819, 4.042, -7.603], [-3.802, 9.441, -7.623], [-1.904, 6.733, -5.706], [-5.713, 6.743, -5.718], [-1.904, 1.351, -5.713], [-3.812, 5.395, -5.707], [-7.617, 5.393, -5.716], [0.003, 5.388, -5.722], [-3.81, 4.041, -3.81], [-3.81, 9.429, -3.81], [0.0, 4.041, -3.81], [-1.905, 8.082, -3.81], [-5.715, 8.082, -3.81], [-1.905, 2.694, -3.81], [-1.905, 6.735, -1.905], [-5.715, 6.735, -1.905], [-1.905, 1.347, -1.905], [-3.81, 5.388, -1.905], [-3.81, 10.776, -1.905], [0.0, 5.388, -1.905], [-3.81, 4.041, 0.0], [-3.81, 9.429, 0.0], [0.0, 4.041, 0.0], [-1.905, 8.082, 0.0], [-5.715, 8.082, 0.0], [-1.905, 2.694, 0.0], [-1.905, 6.735, 1.905], [-5.715, 6.735, 1.905], [-1.905, 1.347, 1.905], [-3.81, 5.388, 1.905], [-7.62, 5.388, 1.905], [0.0, 5.388, 1.905], [-3.81, 4.041, 3.81], [-3.81, 9.429, 3.81], [0.0, 4.041, 3.81], [-1.905, 8.082, 3.81], [-5.715, 8.082, 3.81], [-1.905, 2.694, 3.81], [-1.895, 6.735, 5.713], [-5.712, 6.735, 5.715], [-1.898, 1.346, 5.713], [-3.806, 5.394, 5.709], [-7.615, 5.386, 5.716], [0.01, 5.385, 5.716], [-3.786, 4.05, 7.618], [0.01, 4.04, 7.624], [-3.8, 9.421, 7.621], [-1.884, 8.103, 7.594], [-1.892, 2.692, 7.617], [-5.707, 8.08, 7.623], [-3.777, 5.379, 9.527], [0.05, 5.34, 9.554], [-3.812, 10.741, 9.542], [1.924, 6.734, 9.506], [-5.698, 6.708, 9.501], [-1.859, 6.743, 9.501], [0.044, 4.14, 11.543], [-3.7, 4.306, 11.57], [-3.848, 9.64, 11.588], [-1.856, 8.221, 11.561], [-1.898, 2.488, 11.89], [-5.657, 7.813, 11.873], [0.837, 5.863, 13.68], [-1.617, 6.828, 13.564], [-5.925, 6.465, 14.385], [-0.47, -0.057, 15.93], [0.696, 3.624, 15.601], [-3.359, 5.14, 14.91], [-1.476, 8.137, 15.981], [-1.952, 10.447, 18.037], [1.64, 8.024, 16.171], [-4.325, 7.554, 16.952], [-1.089, 5.537, 17.434], [-3.122, 3.849, 18.948], [-0.709, 1.461, 18.745], [-2.079, 7.614, 19.516], [1.443, 4.172, 18.515], [-0.61, 3.691, 20.787], [-4.998, 7.431, 20.326], [0.582, 6.465, 20.525], [-2.956, 10.355, 20.939], [2.211, 4.475, 22.614], [-2.199, 7.733, 22.609], [0.02, 1.995, 23.223], [-3.527, 4.37, 21.94]]}}, {"contact_face": "(001)", "contact_strains_percent": [4.1, -6.2], "area_angstrom2": 82.1, "formula": "In48S53Zn45", "electron_barrier_eV": 1.27, "hole_barrier_eV": 2.09, "interface_energy_J_per_m2": -0.05, "k_mesh": [4, 2, 1], "largest_force_eV_per_angstrom": 0.054, "relaxation_settled": true, "thickest_mixed_layer_angstrom": 1.5, "contact_atoms": 48, "contact_atoms_over_3.6_angstrom_from_the_semiconductors": 32, "structure_from_the_learned_potential": {"lattice_angstrom": [[3.81, 5.388, 0.0], [-11.43, 5.388, 0.0], [0.715, -3.408, 39.929]], "species": ["In", "In", "In", "In", "In", "In", "In", "In", "In", "In", "In", "In", "In", "In", "In", "In", "S", "S", "S", "S", "S", "S", "S", "S", "Zn", "Zn", "Zn", "Zn", "Zn", "Zn", "Zn", "Zn", "S", "S", "S", "S", "S", "S", "S", "S", "Zn", "Zn", "Zn", "Zn", "S", "S", "S", "S", "Zn", "Zn", "Zn", "Zn", "S", "S", "S", "S", "Zn", "Zn", "Zn", "Zn", "S", "S", "S", "S", "Zn", "Zn", "Zn", "Zn", "S", "S", "S", "S", "Zn", "Zn", "Zn", "Zn", "S", "S", "S", "S", "Zn", "Zn", "Zn", "Zn", "S", "S", "S", "S", "Zn", "Zn", "Zn", "Zn", "S", "S", "S", "S", "Zn", "Zn", "Zn", "Zn", "Zn", "Zn", "S", "Zn", "Zn", "S", "S", "S", "S", "Zn", "S", "S", "S", "In", "In", "In", "S", "In", "In", "In", "In", "In", "In", "In", "In", "In", "In", "In", "In", "In", "In", "In", "In", "In", "In", "In", "In", "In", "In", "In", "In", "In", "In", "In", "In", "In"], "cartesian_positions_angstrom": [[-0.739, 7.304, -16.21], [-5.148, 6.667, -15.876], [-0.199, 1.991, -16.215], [-8.426, 7.412, -16.142], [1.545, 4.772, -15.938], [-6.279, 9.574, -15.53], [-2.297, 4.047, -15.547], [-6.788, 3.791, -15.479], [-7.573, 5.976, -13.544], [0.163, 0.615, -13.499], [-3.321, 6.014, -13.601], [0.169, 6.04, -13.568], [-9.518, 7.816, -11.89], [-5.699, 7.751, -11.997], [-1.877, 7.878, -11.865], [-1.882, 2.434, -11.93], [0.008, 4.194, -11.561], [-7.624, 9.554, -11.529], [-3.788, 4.215, -11.557], [-7.649, 4.168, -11.514], [-9.525, 6.725, -9.511], [-5.717, 6.738, -9.532], [-1.899, 1.347, -9.528], [-1.895, 6.737, -9.511], [-7.624, 10.755, -9.518], [0.008, 5.376, -9.533], [-7.615, 5.378, -9.506], [-3.816, 5.387, -9.524], [-9.524, 8.09, -7.61], [-5.714, 8.086, -7.622], [-1.9, 2.704, -7.62], [-1.899, 8.099, -7.606], [0.005, 4.044, -7.638], [-7.62, 9.425, -7.622], [-3.802, 4.045, -7.636], [-7.62, 4.037, -7.621], [-5.716, 6.735, -5.728], [-1.903, 6.733, -5.725], [-9.52, 6.733, -5.722], [-1.904, 1.347, -5.73], [-7.616, 5.386, -5.706], [-3.81, 5.387, -5.709], [0.003, -0.0, -5.707], [0.002, 5.386, -5.711], [-7.62, 4.041, -3.81], [-3.81, 4.041, -3.81], [-7.62, 9.429, -3.81], [0.0, 4.041, -3.81], [-5.715, 8.082, -3.81], [-5.715, 2.694, -3.81], [-9.525, 8.082, -3.81], [-1.905, 2.694, -3.81], [-5.715, 6.735, -1.905], [-1.905, 6.735, -1.905], [-9.525, 6.735, -1.905], [-1.905, 1.347, -1.905], [-7.62, 5.388, -1.905], [-3.81, 5.388, -1.905], [0.0, 0.0, -1.905], [0.0, 5.388, -1.905], [-7.62, 4.041, 0.0], [-3.81, 4.041, 0.0], [-7.62, 9.429, 0.0], [0.0, 4.041, 0.0], [-5.715, 8.082, 0.0], [-5.715, 2.694, 0.0], [-9.525, 8.082, 0.0], [-1.905, 2.694, 0.0], [-5.715, 6.735, 1.905], [-1.905, 6.735, 1.905], [-9.525, 6.735, 1.905], [-1.905, 1.347, 1.905], [-7.62, 5.388, 1.905], [-3.81, 5.388, 1.905], [0.0, 0.0, 1.905], [0.0, 5.388, 1.905], [-7.62, 4.041, 3.81], [-3.81, 4.041, 3.81], [-7.62, 9.429, 3.81], [0.0, 4.041, 3.81], [-5.715, 8.082, 3.81], [-5.715, 2.694, 3.81], [1.905, 2.694, 3.81], [-1.905, 2.694, 3.81], [-5.713, 6.737, 5.73], [-1.913, 6.736, 5.725], [-9.523, 6.74, 5.733], [-1.907, 1.338, 5.719], [-7.617, 5.385, 5.712], [-3.814, 5.384, 5.709], [0.005, -0.001, 5.703], [-0.009, 5.387, 5.706], [-7.604, 9.418, 7.616], [-3.823, 4.037, 7.629], [-7.616, 4.052, 7.644], [-0.021, 4.04, 7.63], [-9.527, 8.111, 7.608], [-1.926, 2.705, 7.596], [-1.916, 8.075, 7.622], [-5.695, 8.075, 7.633], [-7.609, 10.768, 9.483], [-3.819, 5.366, 9.536], [-1.917, 1.301, 9.474], [-0.038, 5.37, 9.53], [-7.597, 5.392, 9.542], [-9.516, 6.745, 9.521], [-1.933, 6.725, 9.535], [-5.698, 6.752, 9.562], [-3.839, 3.988, 11.449], [-1.978, 8.09, 11.412], [-7.614, 9.622, 11.5], [-0.048, 4.141, 11.531], [-7.562, 4.2, 11.545], [-9.5, 7.909, 11.83], [-1.912, 2.337, 11.848], [-5.703, 7.899, 11.994], [-2.117, 6.83, 13.362], [3.299, 5.78, 13.67], [0.215, 5.664, 13.814], [-6.636, 5.684, 13.711], [-3.864, 4.952, 13.958], [-9.301, 6.914, 14.485], [-2.102, 8.043, 15.798], [2.227, 4.21, 16.038], [-2.834, 2.939, 15.792], [-8.453, 4.321, 15.837], [-6.723, 7.618, 16.319], [-0.099, 1.997, 16.569], [-0.69, 5.238, 16.754], [-4.009, 5.994, 17.064], [-0.355, 3.418, 19.352], [-1.947, 6.443, 19.433], [-4.94, 7.972, 19.265], [-6.862, 10.343, 18.228], [-2.21, 0.684, 18.936], [-3.797, 3.409, 18.7], [-6.841, 5.116, 18.308], [-8.756, 7.629, 18.81], [2.167, 3.987, 21.346], [0.044, 6.502, 21.874], [-2.053, 9.495, 21.048], [-9.315, 5.091, 21.032], [-0.26, 1.513, 21.746], [-2.542, 4.056, 21.567], [-3.762, 6.929, 21.961], [-6.937, 7.079, 21.535]]}, "structure_relaxed_in_r2scan": {"lattice_angstrom": [[3.81, 5.388, 0.0], [-11.43, 5.388, 0.0], [0.594, -3.617, 39.764]], "species": ["In", "In", "In", "In", "In", "In", "In", "In", "In", "In", "In", "In", "In", "In", "In", "In", "S", "S", "S", "S", "S", "S", "S", "S", "Zn", "Zn", "Zn", "Zn", "Zn", "Zn", "Zn", "Zn", "S", "S", "S", "S", "S", "S", "S", "S", "Zn", "Zn", "Zn", "Zn", "S", "S", "S", "S", "Zn", "Zn", "Zn", "Zn", "S", "S", "S", "S", "Zn", "Zn", "Zn", "Zn", "S", "S", "S", "S", "Zn", "Zn", "Zn", "Zn", "S", "S", "S", "S", "Zn", "Zn", "Zn", "Zn", "S", "S", "S", "S", "Zn", "Zn", "Zn", "Zn", "S", "S", "S", "S", "Zn", "Zn", "Zn", "Zn", "S", "S", "S", "S", "Zn", "Zn", "Zn", "Zn", "Zn", "Zn", "S", "Zn", "Zn", "S", "S", "S", "S", "Zn", "S", "S", "S", "In", "In", "In", "S", "In", "In", "In", "In", "In", "In", "In", "In", "In", "In", "In", "In", "In", "In", "In", "In", "In", "In", "In", "In", "In", "In", "In", "In", "In", "In", "In", "In", "In"], "cartesian_positions_angstrom": [[-0.562, 7.383, -16.176], [-5.243, 6.653, -15.922], [0.036, 2.182, -16.161], [-8.297, 7.636, -16.174], [1.717, 5.003, -15.85], [-6.032, 9.611, -15.409], [-2.169, 4.13, -15.446], [-6.644, 3.745, -15.431], [-7.699, 5.919, -13.56], [0.074, 0.601, -13.515], [-3.512, 5.996, -13.544], [-0.06, 5.917, -13.509], [-9.562, 7.79, -11.883], [-5.728, 7.72, -12.01], [-1.926, 7.868, -11.879], [-1.96, 2.358, -11.968], [-0.05, 4.124, -11.508], [-7.647, 9.52, -11.549], [-3.823, 4.172, -11.538], [-7.676, 4.155, -11.5], [-9.544, 6.709, -9.498], [-5.726, 6.723, -9.535], [-1.915, 1.325, -9.53], [-1.912, 6.73, -9.512], [-7.64, 10.729, -9.537], [-0.01, 5.362, -9.519], [-7.627, 5.366, -9.505], [-3.824, 5.373, -9.52], [-9.535, 8.079, -7.618], [-5.719, 8.072, -7.638], [-1.909, 2.683, -7.638], [-1.906, 8.085, -7.618], [-0.009, 4.03, -7.616], [-7.626, 9.412, -7.622], [-3.809, 4.033, -7.622], [-7.625, 4.028, -7.61], [-5.716, 6.734, -5.72], [-1.906, 6.733, -5.715], [-9.528, 6.731, -5.713], [-1.907, 1.346, -5.72], [-7.621, 5.388, -5.714], [-3.811, 5.387, -5.718], [-0.003, -0.004, -5.721], [-0.001, 5.387, -5.716], [-7.62, 4.041, -3.81], [-3.81, 4.041, -3.81], [-7.62, 9.429, -3.81], [0.0, 4.041, -3.81], [-5.715, 8.082, -3.81], [-5.715, 2.694, -3.81], [-9.525, 8.082, -3.81], [-1.905, 2.694, -3.81], [-5.715, 6.735, -1.905], [-1.905, 6.735, -1.905], [-9.525, 6.735, -1.905], [-1.905, 1.347, -1.905], [-7.62, 5.388, -1.905], [-3.81, 5.388, -1.905], [0.0, 0.0, -1.905], [0.0, 5.388, -1.905], [-7.62, 4.041, 0.0], [-3.81, 4.041, 0.0], [-7.62, 9.429, 0.0], [0.0, 4.041, 0.0], [-5.715, 8.082, 0.0], [-5.715, 2.694, 0.0], [-9.525, 8.082, 0.0], [-1.905, 2.694, 0.0], [-5.715, 6.735, 1.905], [-1.905, 6.735, 1.905], [-9.525, 6.735, 1.905], [-1.905, 1.347, 1.905], [-7.62, 5.388, 1.905], [-3.81, 5.388, 1.905], [0.0, 0.0, 1.905], [0.0, 5.388, 1.905], [-7.62, 4.041, 3.81], [-3.81, 4.041, 3.81], [-7.62, 9.429, 3.81], [0.0, 4.041, 3.81], [-5.715, 8.082, 3.81], [-5.715, 2.694, 3.81], [1.905, 2.694, 3.81], [-1.905, 2.694, 3.81], [-5.711, 6.746, 5.723], [-1.909, 6.736, 5.715], [-9.52, 6.746, 5.727], [-1.904, 1.348, 5.713], [-7.614, 5.393, 5.718], [-3.816, 5.389, 5.714], [0.007, 0.007, 5.709], [-0.002, 5.391, 5.714], [-7.596, 9.43, 7.612], [-3.824, 4.042, 7.619], [-7.609, 4.066, 7.642], [-0.008, 4.046, 7.626], [-9.518, 8.115, 7.623], [-1.919, 2.712, 7.607], [-1.915, 8.077, 7.622], [-5.687, 8.086, 7.639], [-7.606, 10.798, 9.479], [-3.819, 5.366, 9.54], [-1.908, 1.328, 9.474], [-0.016, 5.384, 9.532], [-7.587, 5.419, 9.545], [-9.506, 6.772, 9.536], [-1.929, 6.726, 9.521], [-5.682, 6.774, 9.559], [-3.826, 3.957, 11.423], [-1.989, 8.099, 11.396], [-7.61, 9.678, 11.512], [-0.042, 4.161, 11.533], [-7.553, 4.233, 11.554], [-9.474, 7.936, 11.865], [-1.877, 2.333, 11.893], [-5.698, 7.954, 11.983], [-2.181, 6.816, 13.335], [3.312, 5.777, 13.754], [0.144, 5.665, 13.83], [-6.604, 5.732, 13.683], [-3.875, 4.889, 13.928], [-9.292, 6.99, 14.569], [-2.164, 7.968, 15.79], [2.169, 4.26, 16.137], [-2.888, 3.017, 15.887], [-8.48, 4.35, 15.796], [-6.663, 7.601, 16.405], [-0.139, 2.054, 16.608], [-0.722, 5.357, 16.819], [-4.003, 5.932, 17.139], [-0.388, 3.427, 19.398], [-1.963, 6.369, 19.473], [-4.914, 7.977, 19.287], [-6.713, 10.409, 18.146], [-2.164, 0.584, 18.93], [-3.755, 3.314, 18.762], [-6.858, 5.114, 18.214], [-8.601, 7.703, 18.857], [2.238, 3.867, 21.354], [0.093, 6.325, 21.769], [-2.133, 9.406, 20.857], [-9.32, 5.217, 20.949], [-0.33, 1.423, 21.699], [-2.587, 3.946, 21.538], [-3.718, 6.818, 21.916], [-6.851, 7.021, 21.547]]}}], "notes_on_the_results": {"notes": ["in cells 1, 2, 3 and 4 the two interfaces together are rich in the semiconductor's anions, as the search could choose among a face's endings and add atoms; a real contact with fewer to draw on could have another barrier", "in 2 of its 4 cells the two crystals have mixed, so the interface isn't abrupt: the barrier there is that of the mixed layer found, and not of the contact's own crystal and face, and the interface energy includes the heat of that reaction, as far as this thin cell and short search let it go", "the search could add or remove atoms at the chemical potentials given, as if from a reservoir, and the interface energy includes what that gained; had the two crystals been their only source, with pure elements left over, the same cells would give 0.78 J/m², or less if those elements reacted in turn", "in cells 1, 2, 3 and 4 the thin contact has sheared, changed its structure or lost its order, as most atoms in its middle have left its crystal's sites, and the interface energy includes what that gained", "the learned potential has this contact's own cell up to 4% from r²SCAN's, so its choice of cells, and the strain energy that the interface energy rests on, are less sure", "the calculated gap is 0.2 to 0.4 eV narrower than the measured one"]}, "run_times": ["structure search with the learned potential PET-MAD, 8 runs (106 to 186 atoms): 290 to 624 s each on 16 vCPUs (AMD EPYC, Intel Xeon).", "r²SCAN relaxation in our DFT code, 4 runs (106 to 146 atoms): 123 to 332 s each on 16 vCPUs (AMD EPYC, Intel Xeon).", "r²SCAN single point in our DFT code (107 atoms): 900 s on 16 vCPUs (Intel Xeon).", "r²SCAN single point in our DFT code, 3 runs (106 to 146 atoms): 255 to 533 s each on 16 vCPUs (Intel Xeon)."]}